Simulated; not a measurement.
{"title": "On bare anatase TiO₂(101), one Ti atom takes 1 tfac", "sort": "removal by an acid", "process": "A model of a step in thermal atomic layer etching. Materials and reagents are varied systematically, so this pair needn't be a known or workable etch.", "surface": "bare anatase TiO₂(101). The reacting atom is one of the top Ti atoms, chosen for its low coordination. It starts with 5 O as neighbours.", "notation": "Each energy is that of its equation's right side less the left, so it's negative where energy is released. What isn't in square brackets is a gas. tfac is trifluoroacetylacetonate.", "series": [{"series": "On oxides, a metal atom takes 1 tfac", "what_changes": "the surface", "here": "bare anatase TiO₂(101)"}, {"series": "On bare anatase TiO₂(101), one Ti atom takes 1 of an anionic ligand", "what_changes": "the ligand", "here": "tfac"}, {"series": "On bare anatase TiO₂(101), one Ti atom takes one tfac after another", "what_changes": "their number", "here": 1}], "method": {"slab": "The slab was cut from the bulk crystal, with 4 corrugated layers, of which the lowest is held. Its back is bare and relaxed. For this record DFT relaxed all but the 48 held atoms of the slab's 192 (Ti₆₄O₁₂₈), in a periodic cell of 12.73 by 12.73 Å at 107° (1.55 nm²) that is 32.5 Å high.", "dft": "Plane-wave PAW DFT in our DFT code, with a cutoff of 570 eV (around which the plane waves fade out), the Γ point alone, Gaussian smearing of 0.02 eV and a dipole correction. Each gas is one molecule in a box, at the same cutoff. Structures were converged on r²SCAN+rVV10's own forces, to 0.03 eV/Å unless a doubt says otherwise, by our optimiser, in which a learned potential only chooses the next point. Each energy is then a single point with a search for lower electronic states, magnetic ones included. The values in HSE06-D3(BJ), rev-vdW-DF2, RPBE and ωB97M-V are such single points on r²SCAN+rVV10's structures, and not those methods' own minima or saddles. RPBE has no dispersion term, so can put a state that dispersion binds, as it does a large adsorbed molecule, far too high.", "search": "Each changed surface was searched with the potential PET-MAD-S 1.6, learned from r²SCAN without spin, with D3(BJ) added, in 432 relaxations from random starts, short hot dynamics, ligands placed anew, hops of anions and hops of protons. Only forms in which every ligand is whole and bonded to the reacting atom, and no other metal atom has moved by over 1.6 Å, were counted. Those counts include a deeper search, from new starts and with more moves of anions, for the surface with 1 tfac on its Ti atom and 1 H on its O atoms. Molecules' shapes and spins were searched with the learned potential OrbMol-v2. DFT relaxed the lowest one or few of each, and its own lowest is given. A lower form may exist."}, "known_errors": ["This sort missed our check against whether acetylacetone etches oxide powders continuously, a little or not at all, which tests only an order. Over 9 cases, the energy of an atom's whole removal from one flat face in r²SCAN+rVV10 put 7 of 20 like pairs (35%) in the measured order, where the mark was 75% and chance gives 50%. So these energies alone don't tell which oxides an acid etches. No other acid was tested. Split afterwards, 4 of 6 pairs of one valence were right, but only 3 of the other 14. The likely reason is that these energies lack the entropy of the gas that is used up, and so favour a metal that takes more ligands.", "A search with twice the effort and another seed led DFT to a form of one of the changed surfaces over 0.1 eV lower in 11 of 46 repeated cases (by up to 1.33 eV). Those repeats were made without any deeper search. On halides, slabs with 1.5 to 2.1 times the atoms changed 12 cases' energies by 0.076 eV on average (2.1% of their mean size), and by at most 0.22. VASP, on the same structures and where it found the same total moments, changed 26 cases' energies by 0.035 eV on average (1.3% of their mean size), and by at most 0.18. A finer k-mesh changed 24 cases' energies by 0.007 eV on average (0.2% of their mean size), and by at most 0.08.", "With two or more ligands on the atom, one search alone can miss a far lower form. ", "Molecules and crystals passed our check of the changes between like cases, against measured or tabulated enthalpies, which include the vibrations that these energies lack. r²SCAN+rVV10's mean errors, with their shares of the enthalpies' mean size, were 0.17 eV (5%) for 19 sublimations of halides, 0.10 eV (9%) for 13 gaseous dimers and adducts, 0.31 eV (33%) for 9 gas reactions that each exchange two to four F for Cl (half of it from InF₃ alone) and 0.33 eV (35%) for 4 reactions that form gaseous acetylacetonates. In the first two groups its values mostly lie above the enthalpies. On r²SCAN+rVV10's structures the four shares were 4, 8, 50 and 52% in HSE06-D3(BJ); 11, 10, 39 and 46% in rev-vdW-DF2; 43, 42, 41 and 53% in RPBE; 4, 5, 35 and 24% in ωB97M-V.", "Energies are electronic ones, extrapolated to no smearing, with no zero-point, thermal or entropy terms and no spin–orbit coupling. They hold for this slab and coverage, and the slab's size wasn't varied for this case.", "These are differences between minima. No barrier was calculated, nor any decomposition of the ligands, and each gas is the one written molecule, though some would condense or form larger ones."], "values": [{"quantity": "energy to take up the last ligand from its acid", "definition": "[the starting surface] + Htfac → [the surface with 1 tfac on its Ti atom and 1 H on its O atoms]", "eV": {"r²SCAN+rVV10": -1.49, "HSE06-D3(BJ)": -1.36, "rev-vdW-DF2": -1.1, "RPBE": 0.3, "ωB97M-V": -1.55}, "agreement": "The 4 methods with dispersion agree on the sign, and span 0.45 eV, or 30% of r²SCAN+rVV10's value. RPBE, without dispersion, has the opposite sign to r²SCAN+rVV10."}], "notes": ["With 1 tfac, 1 of the surface's own O has changed site. That state's energy includes this, on which the methods can differ much."], "states": {"about": "All of these are r²SCAN+rVV10's, unless a key names another method. An atom's number is its place in the cell, and a bonded neighbour is any atom within about 1.3 times the sum of the covalent radii. A slab's gap and edges are those of the whole thin slab at its k-points, surface states and underside included, so they aren't the material's own. The dipole is the whole cell's, and is positive where its positive end is on top. Numbers differ from state to state. Positions are those of the reacting atom, its ligands and their bonded neighbours, or of the atoms around a vacancy, with the vacuum along +z.", "each": [{"state": "the starting surface", "formula": "Ti₆₄O₁₂₈", "bonded_neighbours_Å": {"Ti181": "O149 1.77, O189 1.82, O173 1.97, O175 1.97, O164 2.03"}, "bonds_that_tie_it_to_the_surface_Å": {"Ti181": [1.77, 1.82, 1.97, 1.97, 2.03]}, "bader_charges_e": {"Ti181": 2.29}, "gap_eV": {"r²SCAN+rVV10": 2.84, "HSE06-D3(BJ)": 3.98}, "band_edges_from_the_vacuum_eV": {"r²SCAN+rVV10": {"highest_filled": -7.83, "lowest_empty": -4.99}, "HSE06-D3(BJ)": {"highest_filled": -8.55, "lowest_empty": -4.58}}, "dipole_e_Å": 0.01, "positions_Å": "O149 4.03 8.75 16.42; O164 6.37 7.03 17.39; O173 4.08 6.37 18.14; O175 6.32 9.41 18.14; Ti181 4.79 8.19 17.92; O189 3.51 9.14 18.80"}, {"state": "the surface with 1 tfac on its Ti atom and 1 H on its O atoms", "formula": "Ti₆₄C₅H₅O₁₃₀F₃", "other_starts_relaxed_by_dft_lie_higher_by_eV": [0.03, 0.03, 0.12, 0.35], "bonded_neighbours_Å": {"Ti181": "O164 1.86, O149 1.87, O175 1.91, O173 1.95, O203 2.02, O194 2.20", "H193": "O189 0.97"}, "bonds_that_tie_it_to_the_surface_Å": {"Ti181": [1.86, 1.87, 1.91, 1.95]}, "ligands'_bonds_to_metal_atoms_Å": ["tfac: O194–Ti157 2.24, O194–Ti181 2.20, O203–Ti181 2.02"], "rise_from_its_starting_place_Å": 0.07, "bader_charges_e": {"Ti181": 2.35, "O194": -1.26, "O203": -1.2, "sum over the ligands": -0.67}, "gap_eV": {"r²SCAN+rVV10": 2.69, "HSE06-D3(BJ)": 3.64}, "band_edges_from_the_vacuum_eV": {"r²SCAN+rVV10": {"highest_filled": -6.95, "lowest_empty": -4.26}, "HSE06-D3(BJ)": {"highest_filled": -7.5, "lowest_empty": -3.86}}, "dipole_e_Å": 0.62, "positions_Å": "O149 3.88 8.77 16.60; Ti157 2.43 9.94 17.19; O164 6.28 7.06 17.27; O173 4.03 6.35 18.12; O175 6.24 9.45 17.97; Ti181 4.91 8.09 18.00; Ti184 1.79 12.80 17.94; O189 7.70 10.63 20.01; H193 8.54 10.16 20.06; O194 3.46 9.33 19.08; C195 3.57 9.75 20.29; C196 2.46 10.69 20.79; F197 2.49 11.89 20.15; F198 1.26 10.14 20.58; F199 2.56 10.97 22.08; C200 4.54 9.43 21.20; C201 5.52 8.42 20.95; C202 6.52 8.11 22.00; O203 5.54 7.76 19.89; H204 4.54 9.90 22.16; H205 7.16 8.99 22.14; H206 6.04 7.91 22.96; H207 7.13 7.26 21.70"}, {"state": "Htfac", "formula": "C₅H₅O₂F₃", "bonded_neighbours_Å": {"H1": "O11 1.02"}, "bader_charges_e": {"H1": 0.65, "O11": -1.19}}]}, "run_times": ["r²SCAN+rVV10 relaxation in our DFT code, with the learned potential PET-MAD choosing the steps, 6 runs (192 to 207 atoms): 134 to 300 s each on 16 vCPUs (AMD EPYC, Intel Xeon).", "r²SCAN+rVV10 single point in our DFT code, with a search for lower electronic states, 6 runs (192 to 207 atoms): 208 to 824 s each on 16 vCPUs (AMD EPYC, Intel Xeon, Intel Xeon 6975P-C).", "search for low forms with the learned potential PET-MAD and D3(BJ), 4 runs (195 to 207 atoms): 3,417 to 7,698 s each on 16 vCPUs (AMD EPYC).", "search for low forms with the learned potential PET-MAD and D3(BJ) (192 atoms): 4,160 s on 32 vCPUs (AMD EPYC).", "rev-vdW-DF2 single point in our DFT code, with a search for lower electronic states, 2 runs (192 to 207 atoms): 99 to 201 s each on 16 vCPUs (AMD EPYC).", "RPBE single point in our DFT code, with a search for lower electronic states, 2 runs (192 to 207 atoms): 86 to 111 s each on 16 vCPUs (AMD EPYC, Intel Xeon).", "HSE06-D3(BJ) single point in our DFT code, with a search for lower electronic states (192 atoms): 30 s on one H200.", "ωB97M-V single point in our DFT code, with a search for lower electronic states (192 atoms): 55 s on one H200.", "HSE06-D3(BJ) single point in our DFT code, with a search for lower electronic states (207 atoms): 32 s on one H100.", "ωB97M-V single point in our DFT code, with a search for lower electronic states (207 atoms): 83 s on one H100.", "search for a molecule's low forms with the learned potential OrbMol-v2 (15 atoms): 101 s on 8 vCPUs (AMD EPYC).", "r²SCAN+rVV10 relaxation of a molecule in our DFT code, with the learned potential OrbMol-v2 choosing the steps (15 atoms): 47 s on 16 vCPUs (AMD EPYC).", "r²SCAN+rVV10 single point of a molecule in our DFT code, with a search for lower electronic states (15 atoms): 43 s on 16 vCPUs (AMD EPYC).", "rev-vdW-DF2 single point of a molecule in our DFT code, with a search for lower electronic states (15 atoms): 20 s on 16 vCPUs (AMD EPYC).", "RPBE single point of a molecule in our DFT code, with a search for lower electronic states (15 atoms): 10 s on 16 vCPUs (AMD EPYC).", "HSE06-D3(BJ) single point of a molecule in our DFT code, with a search for lower electronic states (15 atoms): 19 s on one H200.", "ωB97M-V single point of a molecule in our DFT code, with a search for lower electronic states (15 atoms): 22 s on one H200."]}